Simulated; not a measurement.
{"formula": "TiCoSb", "space_group": "F-43m", "property": "the elastic constants, and the bulk, shear and Young's moduli", "method": {"name": "small strains, starting from the crystal as relaxed in PBE", "program": "our DFT code", "run_in": "PBE", "as_run": ["Our DFT code strained the relaxed crystal, in PBE."], "in_general": "The cell is strained slightly along each independent direction, its atoms are relaxed, and the elastic constants are read from the stresses, in the ground state's own method and magnetic order. The moduli are Hill's means for a dense polycrystal at 0 K. They say how a perfect crystal gives at first, and nothing of when it yields or breaks. Our DFT code, VASP or ABINIT gives the forces and stresses, and our own scripts fit the constants to them. Outside our DFT code they also relax the atoms, and they correct VASP's stress for its cutoff."}, "notes": ["Our DFT code strained the relaxed crystal, in PBE."], "structure": {"cell": {"a": 5.892}, "sites": [["Ti", "4a", 0, 0, 0], ["Co", "4c", 0.25, 0.25, 0.25], ["Sb", "4b", 0.5, 0.5, 0.5]], "relaxed_in": "PBE", "starting_structure": "a calculated one from the Materials Project"}, "values": {"bulk_modulus_in_GPa": 142, "shear_modulus_in_GPa": 76, "Young's_modulus_in_GPa": 193}, "notes_on_the_results": {"notes": ["Elastic constants in GPa (atoms relaxed under strains of about 1%): C₁₁ = 260, C₁₂ = 82.7, C₄₄ = 68.3.", "A polycrystal, by Hill's mean: bulk modulus 142 GPa, shear modulus 75.8 GPa, Young's modulus 193 GPa, Poisson's ratio 0.27."]}, "run_times": {"this_calculation": ["Our DFT code, PBE relaxation in a fixed cell for the elastic constants, 2 runs (3 atoms, 7×7×7 k-mesh, 3 steps): 6 to 7 s each on 4 vCPUs (AMD EPYC)."]}}